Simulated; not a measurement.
{"formula": "Au2InSn3", "space_group": "Ibam", "property": "electric field gradients and quadrupole couplings", "method": {"name": "r²SCAN", "program": "dft", "known_error": "These runs use's own PAW data, which differ from the ground state's."}, "notes": ["The gradients are for atoms at rest. Vzz is the tensor's principal value of largest size. A coupling is the size of eQVzz/h, for the isotope's tabulated quadrupole moment Q (Stone, IAEA, INDC(NDS)-0833, 2021). A site's number counts its element's sites in the structure's order.", "Spin–orbit coupling is left out, which can move the gradients at and beside Au, In and Sn. In our tests it moved some heavy elements' by next to nothing, and Bi's in Bi₂Se₃ by over half.", "The remaining notes are on the crystal's structure and ground state.", "r²SCAN puts grey tin, the reference for Sn, about 0.1 eV per atom too far below white tin, the metal (against the real difference in Mehl et al., arXiv:2010.07168). So a metal's formation energy can be about 0.1 eV too high for each Sn atom, as our fit to measured intermetallics also finds, with a wide scatter. That changes its energy above the hull only where elemental Sn is a competing phase."], "caution": "Some of these results are doubtful; see the notes after them.", "values": {"sites": {"Au": {"Vzz_1e21_V_per_m2": -3.35, "asymmetry": 0.06, "Vzz_axis": "at 37° to its shortest bond (to In)", "isotope": "197Au", "quadrupole_coupling_size_MHz": 44.3, "highest_NQR_line_MHz": 22.1}, "In": {"Vzz_1e21_V_per_m2": -25.4, "asymmetry": 0.27, "isotope": "115In", "quadrupole_coupling_size_MHz": 474, "highest_NQR_line_MHz": 78.5}, "Sn1": {"Vzz_1e21_V_per_m2": 2.04, "asymmetry": 0.66}, "Sn2": {"Vzz_1e21_V_per_m2": -0.97, "asymmetry": 0.72}}}, "structure": {"cell": {"a": 6.785, "b": 13.239, "c": 6.929}, "sites": [["Au", "8j", 0.2059, 0.3642, 0], ["In", "4c", 0, 0, 0], ["Sn", "4b", 0.5, 0, 0.25], ["Sn", "8g", 0, 0.2324, 0.25]], "relaxed_in": "r²SCAN", "starting_structure": "a calculated one from the Alexandria database"}, "ground_state": {"method": "r²SCAN", "program": "dft", "energy_above_hull_meV_per_atom": 107, "magnetic_order": "none"}, "notes_on_the_results": {"notes": ["At Au, a coarser mesh of k-points changes the gradient by 10%.", "Among the atoms of Au, Vzz lies along 2 different directions.", "By Löwdin's projections in the DFT code, Au's d orbitals hold 9.59 electrons, and dxy + dx²−y² − (dxz + dyz)/2 − dz² is +0.02, with z along the axis of Vzz. These counts move charge from anions to cations, so they compare only between sites with like neighbours, and to about 0.03 electron. A positive imbalance makes Vzz more positive, but uneven p orbitals, which aren't counted, often outweigh it.", "The gradient at Au is less sure than the known error says. Those of linear gold(I) were 11 to 38% too small, and those of square-planar gold(III) up to 1.9 mm/s off, most of all where the measured one is near zero.", "At In, Sn1 and Sn2, a coarser mesh of k-points may change the gradient by up to a quarter, or by 0.04 × 10²¹ V/m² where it is small."]}, "run_times": {"this_property": ["r²SCAN single point with electric field gradients (12 atoms, 600 k-points): 65 s on 4 vCPUs (Intel Xeon).", "r²SCAN single point with electric field gradients on a coarser k-mesh as a check (12 atoms, 300 k-points): 63 s on 4 vCPUs (Intel Xeon).", "r²SCAN single point (12 atoms, 300 k-points): 11 s on 16 vCPUs (AMD EPYC).", "Together these used 11 vCPU-minutes."]}}